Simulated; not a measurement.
{"formula": "Mg6PtAg2", "space_group": "P-3m1", "property": "electric field gradients and quadrupole couplings", "method": {"name": "r²SCAN", "program": "dft", "known_error": "These runs use's own PAW data, which differ from the ground state's."}, "notes": ["The gradients are for atoms at rest. Vzz is the tensor's principal value of largest size. A coupling is the size of eQVzz/h, for the isotope's tabulated quadrupole moment Q (Stone, IAEA, INDC(NDS)-0833, 2021). A site's number counts its element's sites in the structure's order.", "Spin–orbit coupling is left out, which can move the gradients at and beside Pt. In our tests it moved some heavy elements' by next to nothing, and Bi's in Bi₂Se₃ by over half.", "We haven't compared a gradient at Pt with measurement, so the known error doesn't cover it."], "caution": "Some of these results are doubtful; see the notes after them.", "structure": {"cell": {"a": 4.698, "c": 8.769}, "sites": [["Mg", "2c", 0, 0, 0.3008], ["Mg", "2d", "1/3", "2/3", 0.0858], ["Mg", "2d", "1/3", "2/3", 0.4404], ["Pt", "1a", 0, 0, 0], ["Ag", "2d", "1/3", "2/3", 0.7597]], "relaxed_in": "r²SCAN", "starting_structure": "a calculated one from the Alexandria database"}, "values": {"sites": {"Mg1": {"Vzz_1e21_V_per_m2": -0.32, "asymmetry": 0.0, "isotope": "25Mg", "quadrupole_coupling_size_MHz": 1.56, "highest_NQR_line_MHz": 0.467}, "Mg2": {"Vzz_1e21_V_per_m2": 0.91, "asymmetry": 0.0, "isotope": "25Mg", "quadrupole_coupling_size_MHz": 4.37, "highest_NQR_line_MHz": 1.31}, "Mg3": {"Vzz_1e21_V_per_m2": -0.54, "asymmetry": 0.0, "isotope": "25Mg", "quadrupole_coupling_size_MHz": 2.59, "highest_NQR_line_MHz": 0.777}, "Pt": {"Vzz_1e21_V_per_m2": 1.94, "asymmetry": 0.0, "Vzz_axis": "along c (towards a neighbouring Mg)"}, "Ag": {"Vzz_1e21_V_per_m2": -1.0, "asymmetry": 0.0}}}, "ground_state": {"method": "r²SCAN", "program": "dft", "energy_above_hull_meV_per_atom": 77, "magnetic_order": "none"}, "notes_on_the_results": {"notes": ["At Pt, a coarser mesh of k-points changes the gradient by 9%.", "By Löwdin's projections in the DFT code, Pt's d orbitals hold 9.52 electrons, and dxy + dx²−y² − (dxz + dyz)/2 − dz² is −0.01, with z along the axis of Vzz. These counts move charge from anions to cations, so they compare only between sites with like neighbours, and to about 0.03 electron. A positive imbalance makes Vzz more positive, but uneven p orbitals, which aren't counted, often outweigh it.", "The gradient at Pt is what is left of large parts that cancel.", "At Mg1, Mg2, Mg3 and Ag, a coarser mesh of k-points may change the gradient by up to a quarter, or by 0.04 × 10²¹ V/m² where it is small."]}, "run_times": {"this_property": ["r²SCAN single point with electric field gradients (9 atoms, 3,000 k-points): 91 s on 4 vCPUs (Intel Xeon).", "r²SCAN single point with electric field gradients on a coarser k-mesh as a check (9 atoms, 1,536 k-points): 26 s on 4 vCPUs (Intel Xeon).", "r²SCAN single point (9 atoms, 648 k-points): 18 s on 4 vCPUs (AMD EPYC).", "Together these used 9.0 vCPU-minutes."]}}